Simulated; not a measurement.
{"formula": "Mg2MoIr5B2", "space_group": "P4/mbm", "property": "Mössbauer parameters", "of": {"nucleus": "193Ir"}, "method": {"name": "r²SCAN", "program": "dft", "known_error": "These runs use's own PAW data, which differ from the ground state's."}, "notes": ["Spin–orbit coupling is left out, which can move the gradients at and beside Ir. In our tests it moved some heavy elements' by next to nothing, and Bi's in Bi₂Se₃ by over half."], "values": {"sites": {"Ir1": {"isomer_shift_mm_per_s": -0.15, "quadrupole_splitting_mm_per_s": -1.34, "Vzz_1e21_V_per_m2": -8.58, "asymmetry": 0.29, "Vzz_axis": "at right angles to c"}, "Ir2": {"isomer_shift_mm_per_s": 0.14, "quadrupole_splitting_mm_per_s": 1.99, "Vzz_1e21_V_per_m2": 12.9, "asymmetry": 0.08, "Vzz_axis": "at right angles to c"}}, "mean_isomer_shift_mm_per_s": 0.09}, "structure": {"cell": {"a": 9.6, "c": 2.901}, "sites": [["Mg", "4g", 0.1778, 0.6778, 0], ["Mo", "2a", 0, 0, 0], ["Ir", "2c", 0, 0.5, 0.5], ["Ir", "8j", 0.0714, 0.2208, 0.5], ["B", "4g", 0.3786, 0.8786, 0]], "relaxed_in": "r²SCAN", "starting_structure": "a calculated one from the Alexandria database"}, "ground_state": {"method": "r²SCAN", "program": "dft", "energy_above_hull_meV_per_atom": 39, "magnetic_order": "none"}, "notes_on_the_results": {"notes": ["The parameters are for atoms at rest. Velocities are for the γ ray of 73 keV. The splitting has the sign of eQVzz, for the ground level's tabulated quadrupole moment Q of +751 mb (Stone, IAEA, INDC(NDS)-0833, 2021). A site's number counts its element's sites in the structure's order.", "By Löwdin's projections in the DFT code, Ir1's d orbitals hold 8.01 electrons, and dxy + dx²−y² − (dxz + dyz)/2 − dz² is +0.34, with z along the axis of Vzz; Ir2's d orbitals hold 8.03 electrons, and dxy + dx²−y² − (dxz + dyz)/2 − dz² is −0.38, with z along the axis of Vzz. These counts move charge from anions to cations, so they compare only between sites with like neighbours, and to about 0.03 electron. A positive imbalance makes Vzz more positive, but uneven p orbitals, which aren't counted, often outweigh it.", "The isomer shift is against Ir metal, from the density at the nucleus by a straight line that is fitted to the measured shifts of 7 sites. So few sites make the known error itself unsure, and five of them are complex ions, which we calculated in salts of our own choice."]}, "run_times": {"this_property": ["r²SCAN single point with electric field gradients (20 atoms, 700 k-points): 91 s on 4 vCPUs (Intel Xeon).", "r²SCAN single point with electric field gradients on a coarser k-mesh as a check (20 atoms, 324 k-points): 35 s on 4 vCPUs (Intel Xeon).", "r²SCAN single point (20 atoms, 324 k-points): 15 s on 16 vCPUs (AMD EPYC).", "Together these used 12 vCPU-minutes."]}}